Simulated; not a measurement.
{"formula": "K2MnNb6Cl18", "space_group": "R-3", "property": "Bader charges", "method": {"name": "r²SCAN+U (U = 1.7 eV on Mn), with Bader's analysis of the density", "program": "our DFT code", "known_error": "In our tests on over 100 crystals, our DFT code's and VASP's mean charges of an element differed by 0.01 e in the median, and by about 0.3 e at most, in perchlorates, where our DFT code's match a calculation with all the electrons."}, "notes": ["Sites are numbered by element in the order of the structure's list, and are given only where an element's atoms differ by 0.05 e or more.", "A Bader charge is not an oxidation state: in a salt it's usually smaller, and in an alloy it also counts how the atoms share the space.", "Our own script averages the atoms' charges, and gives any maximum of the density on a bond between two like atoms of a non-metal or metalloid to those atoms.", "The remaining notes are on the crystal's structure and ground state.", "In our tests on five chlorides and bromides, the gap in r²SCAN with a U was up to 1.5 eV too narrow.", "r²SCAN+U can choose the wrong magnetic order, or give one to a crystal that really has none."], "caution": "The crystal's structure or ground state is in some doubt; see the notes after the results.", "structure": {"cell": {"a": 9.226, "c": 25.384}, "sites": [["K", "6c", 0, 0, 0.2775], ["Mn", "3a", 0, 0, 0], ["Nb", "18f", 0.0426, 0.2007, 0.5469], ["Cl", "18f", 0.0293, 0.2436, 0.9413], ["Cl", "18f", 0.0496, 0.2355, 0.389], ["Cl", "18f", 0.0504, 0.2445, 0.1675]], "relaxed_in": "r²SCAN+U (U = 1.7 eV on Mn)", "starting_structure": "a calculated one from the Materials Project"}, "values": {"mean_charges_e": {"K": 0.9, "Mn": 1.49, "Nb": 1.39, "Cl": -0.65}, "charges_of_unlike_sites_e": {"Cl1": -0.71, "Cl2": -0.63, "Cl3": -0.6}, "mean_basin_volumes_Å3": {"K": 22.5, "Mn": 12.0, "Nb": 13.8, "Cl": 26.9}}, "ground_state": {"method": "r²SCAN+U", "program": "our DFT code", "energy_above_hull_meV_per_atom": 0, "magnetic_order": "ferromagnetic", "kind_of_order_is_decided_in_this_method": false}, "notes_on_the_results": {"notes": ["The remaining notes are on the crystal's structure and ground state.", "The magnetic order is undecided, since the lowest states are too close to rank with confidence. The spins lie 9.2 Å or more apart and hardly couple, so they would be paramagnetic at all but the lowest temperatures."]}, "run_times": {"this_property": ["Our DFT code, r²SCAN+U single point with Bader charges (27 atoms, 4×4×4 k-mesh, spin-polarised): 58 s on 16 vCPUs (AMD EPYC)."]}}